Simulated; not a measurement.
{"formula": "KAgScTe3", "space_group": "P2_1/m", "property": "orbital make-up of the electronic states", "method": {"name": "r²SCAN+rVV10, with Löwdin's projections of the states", "program": "our DFT code", "known_error": "In our tests on 61 crystals, our DFT code and VASP agreed within 0.05 eV on a centre and 1 point on a share nine times in ten, but another choice of orbitals often changes a share by 10 to 60% of itself, and typically moves a centre by 0.1 eV, or by 0.3 for an early metal's d and 0.7 for a metal's p."}, "notes": ["Our DFT code projects the states on free atoms' orbitals, made orthogonal by Löwdin's method, and our own script averages over energy, so counts and shares are approximate.", "A shell's centre is the mean energy of the middle 80% of its filled states, over all its element's atoms, and its marks are the means around their 10% and 90% points. Its count includes its share of the bonds, so a formally empty shell has one too.", "Energies are from the Fermi level, and states are counted down to −12 eV, or −17 for K 3p, Sc 3d, Te 5s and Te 5p. A shell may have gaps between its marks, so its centre is a mean and needn't be a level. Weight in a distant band can pull a mark far out, and the centre too.", "Densities of states are of both spins, and are converged to about 5%, except beside narrow peaks and in dips. Those at the Fermi level are averaged over about 0.1 eV, so beside a steep edge they take in its tail.", "The empty d shell of K isn't projected on, though those of Ca, Sr and Ba are. So the other atoms' figures take in part of that weight, and can read up to about a fifth higher than they would beside one of those three.", "The rest of the states lies in shells that aren't named, such as most elements' outer s, or in no orbital, as between the atoms. Most metals' empty p shells aren't projected on, so their neighbours' counts and shares take in part of that weight.", "The d shell of Sc is wide enough to take in part of the neighbours' states, so its weight in the filled states and at the Fermi level can be too high.", "These states are calculated without spin–orbit coupling, which would split Te 5p."], "structure": {"cell": {"a": 9.273, "b": 4.131, "c": 10.355, "beta": 111.02}, "sites": [["K", "2e", 0.2094, 0.25, 0.2548], ["Ag", "2e", 0.0733, 0.25, 0.5993], ["Sc", "2e", 0.6749, 0.25, 0.1504], ["Te", "2e", 0.1182, 0.25, 0.8779], ["Te", "2e", 0.5481, 0.25, 0.8463], ["Te", "2e", 0.7457, 0.25, 0.4497]], "relaxed_in": "r²SCAN+rVV10", "starting_structure": "a calculated one from the Alexandria database"}, "values": {"filled_shells": {"K 3p": {"electrons_per_atom": 6.0, "centre_eV": -13.81, "lower_mark_eV": -13.9, "upper_mark_eV": -13.8}, "Ag 4d": {"electrons_per_atom": 9.8, "centre_eV": -4.15, "lower_mark_eV": -4.8, "upper_mark_eV": -2.5}, "Sc 3d": {"electrons_per_atom": 1.7, "centre_eV": -1.77, "lower_mark_eV": null, "upper_mark_eV": -0.6}, "Te 5s": {"electrons_per_atom": 1.8, "centre_eV": -10.45, "lower_mark_eV": -11.1, "upper_mark_eV": -8.4}, "Te 5p": {"electrons_per_atom": 4.7, "centre_eV": -1.83, "lower_mark_eV": -3.9, "upper_mark_eV": -0.5}}, "states_at_the_fermi_level_per_eV_per_atom": 0.3, "mean_states_per_eV_per_atom_in_ranges_from_the_fermi_level": {"−1.5 to 0 eV": 0.93, "−0.3 to 0 eV": 0.49, "0 to 0.3 eV": 0.23, "0 to 1.5 eV": 0.11}, "shares_at_the_fermi_level_percent": {"Te 5p": 82, "Sc 3d": 7, "Ag 4d": 7, "Te 5s": 1, "the rest": 4}, "states_at_the_fermi_level_per_eV_per_atom_of_its_element": {"Ag 4d": 0.12, "Sc 3d": 0.12, "Te 5s": 0.005, "Te 5p": 0.48}}, "ground_state": {"method": "r²SCAN+rVV10", "program": "our DFT code", "energy_above_hull_meV_per_atom": 38, "magnetic_order": "none"}, "notes_on_the_results": {"notes": ["Part of Sc 3d lies far down, among the s bands, which pull its lower mark down to −6.5 eV, so that isn't given as a value.", "Within 1.5 eV of the Fermi level the density of states, per eV and atom and averaged over about 0.1 eV, is highest (1.33) at −1.35 eV. It stays above half of that from −2.03 to −0.28 eV, which reaches beyond those 1.5 eV. Unaveraged, it is under 0.002, as in a gap or a very light band, from about +0.93 to +1.63 eV."]}, "run_times": {"this_property": ["Our DFT code, r²SCAN+rVV10 single point with density of states (12 atoms, 144 k-points, 896-point k-mesh for the density of states): 1.8 min on 16 vCPUs (Intel Xeon)."]}}